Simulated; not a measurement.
{"film": "amorphous In–Zn oxide (In:Zn = 5:1)", "defect": "an oxygen vacancy", "method": "Plane-wave PAW DFT in VASP 6.6.1, with the potentials In_d, Ga_d_GW, Zn, O and H, at 450 eV, in a periodic amorphous cell of about 72 metal atoms, made self-consistent at the one k-point (¼, ¼, ¼). Each run begins with a rough one in PBEsol, which in a charged cell gives a BRMIX warning, as it starts from neutral atoms. Every run is a single point at a structure that r²SCAN relaxed in our DFT code, in a cell that a learned potential had quenched. A defect's structure is a minimum from a search about one site. It needn't be the lowest there, nor its charge the stable one. The cell has one defect for about 100 O, and a uniform background cancels any charge. Its O are matched to the perfect film's by the least movement, which also names any vacant site, and a distance from the defect is from the nearest of that site and its H. r²SCAN and LAK are meta-GGAs, and HSE06 is a screened hybrid. A quadrupole coupling, as NMR sees it, is C_Q = eQV_zz/h, where V_zz is the largest principal value in size of the electric field gradient at the nucleus, with the atoms at rest and no spin. η is that tensor's asymmetry, from 0 to 1, and near 1 the sign of C_Q means little. Q is 2.85783 for ²H, −25.58 for ¹⁷O, 772 for ¹¹⁵In, 107 for ⁷¹Ga and 122 for ⁶⁷Zn, in mb (Pyykkö, Mol. Phys. 116, 1328, 2018), the last good to 8%. The cores are frozen, so their polarisation is left out. The atoms described are any H, any hydroxyl's O, the nearest metal to any H on metal and, where electrons are trapped, the nearby metal or pair of metals whose spheres gain most s electrons in r²SCAN. Beside an H, those must also match the metals that hold the electrons in our DFT code. If that leaves no O or no metal, the most changed one is added, which is that within 4 Å whose 1s level the defect moves most, up or down. In, Ga and Zn count as bonded to O within 2.65, 2.35 and 2.5 Å, and to H within 2.45, 2.2 and 2.25, and H to O within 1.3.", "film's_making": "The film is modelled by 7 cubic, periodic and stoichiometric cells of 174 atoms, with no surface and no hydrogen of their own. A learned potential cooled each from a melt, at 30 K/ps from 1,900 to 700 K, at no pressure. Most compositions were cooled more slowly, but those like this one then tend to crystallise. 1 more of this film's cells was dropped for beginning to crystallise. r²SCAN relaxed the cells to zero pressure, though a cube keeps a shear stress of about 1 GPa, and aged them: it put a vacancy (neutral, and +2) or a proton at each O, or a hydride beside each metal atom, relaxed, undid that and relaxed again, and kept any form that was over 0.04 eV lower with no O–O or metal–metal bond. A wider search can still find lower ones. A sputtered or ALD film isn't made so, and its structure may differ.", "known_errors": "Against PySCF's r²SCAN with all electrons in 11 small molecules, the gradients at In, Ga and Zn were on average 10 to 12% too small with the usual potentials, and 2 to 4% with semicore ones, which free the next s and p shells. With either they were about 4% too small at O, and 3% too large at H. In four cells of amorphous InGaZnO₄, semicore potentials raised In's by 10%, Ga's by 9% and Zn's by 4%. No value here is corrected for that. In five defects' cells with the usual potentials, a cutoff of 600 eV or four k-points moved an element's in r²SCAN by under 1% on average. No larger cell was tried, and no second code has repeated a film.", "lab_check": "Against seven measured couplings of Zn, Ga and O in crystalline oxides and hydroxides, r²SCAN's median miss was 20%, which misses our bar of 15%, LAK's 20% and HSE06's 18%. r²SCAN's were 20 to 26% too small at three Ga, 43% at the one Zn, and up to 17% too large at three O. With semicore potentials, which we tried afterwards, its median miss was 18%. We found none at In or H, or in a film.", "series": "Quadrupole couplings: oxygen vacancies in amorphous In–Zn oxide (In:Zn = 5:1)", "cell": {"name": "cell 4, site 150, from a later search", "atoms_with_no_defect": "In60 Zn12 O102", "side_Å": 13.25, "film's_density_g/cm³": 6.63}, "charge": "+2", "metals_about_the_vacant_site_in_the_perfect_film": "In3", "atoms_within_4_Å_of_the_defect_or_described_below,_by_their_numbers_in_this_cell,_xyz_in_Å": "the vacant site: 0.00 0.00 0.00; In 42: 1.54 -0.20 1.66; O 111: -1.28 0.35 -1.89; In 1: -2.20 -1.06 -0.55; O 119: -0.99 -2.73 -0.08; In 51: 0.43 -0.12 -2.95; O 75: 1.76 -2.19 1.03; O 129: 1.27 1.77 2.29; O 166: -3.08 0.65 0.43; O 154: 0.81 3.11 -0.10; O 130: -0.01 -0.60 3.16; O 80: 3.12 0.70 0.49; O 168: 0.92 -2.12 -2.35; O 161: 1.96 1.14 -2.62; In 19: 0.94 -3.38 -0.56; In 2: -2.87 1.80 -1.41; Zn 65: -0.62 3.64 0.95; In 23: -0.31 1.46 3.67", "about_this_form": ["The film doesn't go back once this defect is undone, so its changes include a lasting rearrangement."], "nuclei": [{"nucleus": "¹⁷O of atom 130", "is": "the most changed O within 4 Å", "neighbours_(and_how_many_O_each_metal_has)": "In at 2.11 Å (5 O), In at 2.14 Å (5 O), In at 2.20 Å (5 O)", "from_the_defect_Å": 3.22, "in_the_perfect_film": "In at 2.19 Å (5 O), In at 2.22 Å (5 O), In at 2.23 Å (5 O), In at 2.44 Å (6 O)", "moved_from_there_Å": 0.6, "in_the_perfect_film_in_r²SCAN": {"C_Q_MHz": 2.56, "η": 0.7}, "C_Q_MHz": {"r²SCAN": 4.26, "LAK": 3.82, "HSE06": 4.57}, "η": {"r²SCAN": 0.9, "LAK": 0.95, "HSE06": 0.88}}, {"nucleus": "¹¹⁵In of atom 2", "is": "the most changed metal within 4 Å", "neighbours": "O at 2.17, 2.17, 2.17, 2.18, 2.20 and 2.23 Å; nearest metal In at 3.06 Å", "from_the_defect_Å": 3.67, "in_the_perfect_film": "O at 2.16, 2.16, 2.18, 2.20, 2.23 and 2.39 Å; nearest metal In at 3.19 Å", "moved_from_there_Å": 0.21, "in_the_perfect_film_in_r²SCAN": {"C_Q_MHz": 147, "η": 0.76}, "C_Q_MHz": {"r²SCAN": 141, "LAK": 138, "HSE06": 150}, "η": {"r²SCAN": 0.68, "LAK": 0.68, "HSE06": 0.68}}], "other_atoms_within_4_Å": {"columns": "the atom (and its neighbours), its distance from the defect in Å, C_Q in MHz in the perfect film in r²SCAN, the same here in r²SCAN, LAK and HSE06, and η here in r²SCAN", "rows": ["In 42 (5 O, was 6 O) 2.27 190 285 281 309 0.72", "O 111 (In4) 2.30 -1.97 3.97 3.62 4.20 0.46", "In 1 (5 O) 2.51 -327 303 299 321 0.37", "O 119 (In3Zn) 2.91 2.20 -2.07 1.89 -2.26 0.92", "In 51 (5 O, was 4 O) 2.99 -204 -286 -283 -305 0.45", "O 75 (In3Zn) 2.99 2.15 -2.82 2.60 3.02 0.99", "O 129 (In3) 3.16 5.36 5.20 4.82 5.48 0.36", "O 166 (In4) 3.18 1.89 3.46 3.08 3.75 0.83", "O 154 (In2Zn) 3.21 3.57 3.76 3.42 4.03 0.50", "O 80 (In4) 3.23 -1.60 1.83 1.73 1.89 0.74", "O 168 (In3Zn) 3.29 -2.13 -2.00 -1.84 -2.18 0.26", "O 161 (In3) 3.46 4.25 -3.96 -3.60 -4.22 0.69", "In 19 (6 O) 3.55 204 -169 -168 -176 0.96", "Zn 65 (4 O) 3.81 -25.8 -26.0 -26.3 -27.2 0.82", "In 23 (5 O) 3.96 231 168 166 177 0.25"]}, "run_times": ["r²SCAN ground state, with core levels and field gradients, in VASP, 2 runs (173 to 174 atoms): 573 to 707 s each on 16 vCPUs (AMD EPYC, Intel Xeon).", "LAK ground state, with core levels and field gradients, in VASP (173 atoms): 888 s on 16 vCPUs (AMD EPYC).", "HSE06 ground state, with core levels and field gradients, in VASP (173 atoms): 2,967 s on 16 vCPUs (AMD EPYC)."]}